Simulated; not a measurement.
{"formula": "Cu3P", "space_group": "P6_3cm", "property": "band gap", "method": {"name": "HSE06, without phonons or spin–orbit coupling", "program": "dft", "known_error": "In our tests HSE06 closed several narrow gaps, of up to 0.3 eV, and an optical one of 0.75 eV. A zero can also be false where the real crystal has a lower symmetry."}, "notes": ["The remaining notes are on the crystal's structure and ground state.", "A real form can lie above another if it is made at high pressure or temperature. DFT can also misrank two forms, as r²SCAN puts rutile above anatase, and hcp Co above bcc."], "caution": "The crystal's structure or ground state is in some doubt; see the notes after the results.", "structure": {"cell": {"a": 6.911, "c": 7.131}, "sites": [["Cu", "2a", 0, 0, 0], ["Cu", "4b", "1/3", "2/3", 0.138], ["Cu", "6c", 0.2725, 0, 0.25], ["Cu", "6c", 0.3827, 0, 0.9014], ["P", "6c", 0.3311, 0, 0.5763]], "relaxed_in": "r²SCAN", "starting_structure": "a calculated one from the Materials Project"}, "values": {"band_gap_eV": 0.0}, "ground_state": {"method": "r²SCAN", "program": "dft", "energy_above_hull_meV_per_atom": 50, "band_gap_eV": 0.0, "magnetic_order": "none"}, "notes_on_the_results": {"notes": ["The valence and conduction bands overlap, by at least 0.46 eV.", "The remaining notes are on the crystal's structure and ground state.", "Another structure of this formula, one built by analogy with a form of Cu₃As, in space group I-43d, lies 39 meV per atom below the crystal."]}, "run_times": {"this_property": ["HSE06 single point with band energies (24 atoms, 4×4×4 k-mesh, bands at 11 k-points): 9.5 min on 16 vCPUs (AMD EPYC)."]}}